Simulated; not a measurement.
{"formula": "Sr2LaCu3O6", "space_group": "P4/mmm", "property": "band gap and magnetic moments under pressure", "method": {"name": "r²SCAN, from cells of slightly less and more volume with the shape and atoms relaxed, at 0 K", "program": "dft", "known_error": "In our tests of r²SCAN on nine mostly stiff crystals without moments, the gap's dE/d ln V was on average 1.0 eV from the measured one and its dE/dP 7 meV per GPa, though a soft crystal's error per GPa can be many times that, and those tests say nothing of a magnet's slopes."}, "notes": ["The remaining notes are on the crystal's structure and ground state.", "r²SCAN binds monovalent Cu in oxides too weakly against divalent Cu and the metal, by about 0.1 eV for each Cu atom in our test against measurement. So it makes Cu₂O unstable against CuO and Cu, though the real one is stable.", "r²SCAN can choose the wrong magnetic order, or give one to a crystal that really has none."], "caution": "Some of these results are doubtful; see the notes after them.", "values": {"gap_slope_with_pressure_meV_per_GPa": null, "gap_slope_with_log_volume_eV": null, "least_direct_gap_slope_with_log_volume_eV": -5.21, "log_moment_slope_with_log_volume": 0.24, "hydrostatic_bulk_modulus_GPa": 114}, "structure": {"cell": {"a": 3.838, "c": 11.68}, "sites": [["Sr", "2g", 0, 0, 0.3059], ["La", "1a", 0, 0, 0], ["Cu", "1d", 0.5, 0.5, 0.5], ["Cu", "2h", 0.5, 0.5, 0.155], ["O", "2h", 0.5, 0.5, 0.3465], ["O", "4i", 0, 0.5, 0.1388]], "relaxed_in": "r²SCAN", "starting_structure": "a calculated one from the Alexandria database"}, "ground_state": {"method": "r²SCAN", "program": "dft", "energy_above_hull_meV_per_atom": 34, "band_gap_eV": 0.32, "magnetic_order": "antiferromagnetic"}, "notes_on_the_results": {"notes": ["With 1% less and more volume (steps of 0.01 in ln V), and the shape and atoms relaxed, in the same magnetic order, the pressure changes by +1.16 and −1.11 GPa, which is a bulk modulus of 114 GPa. Each 1% of volume changes a by 0.29% and c by 0.43%.", "The r²SCAN gap changes by +40 meV when squeezed and by −48 meV when stretched. Those make no single slope, as the top of the valence bands moves to another k-point when squeezed. The squeezed side alone gives a dE/d ln V of −3.98 eV and the stretched side −4.77, and neither counts as a result.", "The least direct gap changes by +52 meV when squeezed and by −52 meV when stretched, so its dE/d ln V is −5.21 eV and its dE/dP is 45.9 meV per GPa.", "The integral of the spin density's size, which is 0.12 μB per atom, changes by −0.25% when squeezed and by +0.23% when stretched, so d ln m/d ln V is 0.24.", "The remaining notes are on the crystal's structure and ground state.", "Without a U, the gap in r²SCAN of a compound with moments on an open d shell can be several times too narrow."]}, "run_times": {"this_property": ["r²SCAN relaxation in a fixed cell, 5 runs (24 atoms, 128 k-points, spin-polarised): from 30 s (1 step) to 50 s (5 steps) on 16 vCPUs (AMD EPYC), summing to 3.5 min.", "r²SCAN single point with band energies, 3 runs (24 atoms, 128 k-points, bands at 15 k-points, spin-polarised): 16 to 23 s each on 16 vCPUs (AMD EPYC), summing to 60 s.", "Together these used 71 vCPU-minutes."]}}